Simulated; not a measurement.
{"title": "On β-ZrF₄(-111), one Zr atom takes 1 NMe₂ in exchange for the surface's halide", "sort": "ligand exchange", "process": "A model of a step in thermal atomic layer etching. Materials and reagents are varied systematically, so this pair needn't be a known or workable etch.", "surface": "β-ZrF₄(-111). The reacting atom is one of the top Zr atoms, chosen for its low coordination. It starts with 6 F as neighbours, of which 1 F is terminal.", "notation": "Each energy is that of its equation's right side less the left, so it's negative where energy is released. What isn't in square brackets is a gas. NMe₂ is dimethylamide.", "series": [{"series": "On fluorides and fluorinated surfaces, a metal atom takes 1 NMe₂ in exchange for the surface's halide", "what_changes": "the surface", "here": "β-ZrF₄(-111)"}, {"series": "On surfaces of ZrF₄, a metal atom takes 1 NMe₂ in exchange for the surface's halide", "what_changes": "the face or the site", "here": "β-ZrF₄(-111)"}, {"series": "On β-ZrF₄(-111), one Zr atom takes 1 of an anionic ligand in exchange for the surface's halide", "what_changes": "the ligand", "here": "NMe₂"}, {"series": "On β-ZrF₄(-111), one Zr atom takes one NMe₂ after another", "what_changes": "their number", "here": 1}], "method": {"slab": "The slab was cut from the crystal, at r²SCAN+rVV10's lattice, as a stoichiometric and nonpolar one whose ending the learned potential PET-MAD chose. Both its sides were relaxed in r²SCAN+rVV10 before its lowest atoms were held. For this record DFT relaxed all but the 40 held atoms of the slab's 135 (Zr₂₇F₁₀₈), in a periodic cell of 12.59 by 15.35 Å at 112° (1.80 nm²) that is 30 Å high.", "dft": "Plane-wave PAW DFT in our DFT code, with a cutoff of 570 eV (around which the plane waves fade out), the Γ point alone, Gaussian smearing of 0.02 eV and a dipole correction. Each gas is one molecule in a box, at the same cutoff. Structures were converged on r²SCAN+rVV10's own forces, to 0.03 eV/Å unless a doubt says otherwise, by our optimiser, in which a learned potential only chooses the next point. Each energy is then a single point with a search for lower electronic states, magnetic ones included. The values in HSE06-D3(BJ), rev-vdW-DF2, RPBE and ωB97M-V are such single points on r²SCAN+rVV10's structures, and not those methods' own minima or saddles. RPBE has no dispersion term, so can put a state that dispersion binds, as it does a large adsorbed molecule, far too high.", "search": "Each changed surface was searched with the potential PET-MAD-S 1.6, learned from r²SCAN without spin, with D3(BJ) added, in 144 to 480 relaxations from random starts, short hot dynamics, ligands placed anew and hops of anions. Only forms in which every ligand is whole and bonded to the reacting atom, and no other metal atom has moved by over 1.6 Å, were counted. Those counts include a deeper search, from new starts and with more moves of anions, for the surface without its Zr atom and 4 F. The vacancy was also searched without the limit on moves, which gained 0.1 eV at most. Molecules' shapes and spins were searched with the learned potential OrbMol-v2. DFT relaxed the lowest one or few of each, and its own lowest is given. A lower form may exist.", "crystal": "The bulk crystal is ZrF₄ in the space group C2/c, relaxed in r²SCAN+rVV10, with a 3×3×4 mesh of k-points."}, "known_errors": ["This sort missed our check against the temperatures at which chlorosilanes and TiCl₄ begin to etch fluoride powders, which tests only an order. Over 17 cases, the energy of an atom's whole removal from one flat face in r²SCAN+rVV10 put 28 of 38 like pairs (74%) in the measured order, where the mark was 75% and chance gives 50%. Those cases rest on seven slabs, and no other ligand or sort of surface was tested.", "A search with twice the effort and another seed led DFT to a form of one of the changed surfaces over 0.1 eV lower in 11 of 46 repeated cases (by up to 1.33 eV). Those repeats were made without any deeper search. On halides, slabs with 1.5 to 2.1 times the atoms changed 12 cases' energies by 0.076 eV on average (2.1% of their mean size), and by at most 0.22. VASP, on the same structures and where it found the same total moments, changed 26 cases' energies by 0.035 eV on average (1.3% of their mean size), and by at most 0.18. A finer k-mesh changed 24 cases' energies by 0.007 eV on average (0.2% of their mean size), and by at most 0.08.", "With two or more ligands on the atom, one search alone can miss a far lower form. ", "Molecules and crystals passed our check of the changes between like cases, against measured or tabulated enthalpies, which include the vibrations that these energies lack. r²SCAN+rVV10's mean errors, with their shares of the enthalpies' mean size, were 0.17 eV (5%) for 19 sublimations of halides, 0.10 eV (9%) for 13 gaseous dimers and adducts, 0.31 eV (33%) for 9 gas reactions that each exchange two to four F for Cl (half of it from InF₃ alone) and 0.33 eV (35%) for 4 reactions that form gaseous acetylacetonates. In the first two groups its values mostly lie above the enthalpies. On r²SCAN+rVV10's structures the four shares were 4, 8, 50 and 52% in HSE06-D3(BJ); 11, 10, 39 and 46% in rev-vdW-DF2; 43, 42, 41 and 53% in RPBE; 4, 5, 35 and 24% in ωB97M-V.", "Energies are electronic ones, extrapolated to no smearing, with no zero-point, thermal or entropy terms and no spin–orbit coupling. They hold for this slab and coverage, and the slab's size wasn't varied for this case.", "These are differences between minima. No barrier was calculated, nor any decomposition of the ligands, and each gas is the one written molecule, though some would condense or form larger ones."], "values": [{"quantity": "energy to take up the last ligand from its acid", "definition": "[the starting surface] + HNMe₂ → [the surface with 1 NMe₂ on its Zr atom and 1 F fewer] + HF", "eV": {"r²SCAN+rVV10": 0.79, "HSE06-D3(BJ)": 0.73, "rev-vdW-DF2": 0.77, "RPBE": 1.08, "ωB97M-V": 0.81}, "agreement": "The 4 methods with dispersion agree on the sign, and span 0.08 eV, or 10% of r²SCAN+rVV10's value. RPBE, without dispersion, has the same sign as r²SCAN+rVV10."}, {"quantity": "energy for the atom to leave with its ligands", "definition": "[the surface with 1 NMe₂ on its Zr atom and 1 F fewer] → [the surface without its Zr atom and 4 F] + ZrF₃(NMe₂)", "eV": {"r²SCAN+rVV10": 3.08, "HSE06-D3(BJ)": 2.75, "rev-vdW-DF2": 2.34, "RPBE": 0.65, "ωB97M-V": 3.07}, "agreement": "The 4 methods with dispersion agree on the sign, and span 0.74 eV, or 24% of r²SCAN+rVV10's value. RPBE, without dispersion, has the same sign as r²SCAN+rVV10."}, {"quantity": "energy for the atom to leave as its plain halide", "definition": "[the starting surface] → [the surface without its Zr atom and 4 F] + ZrF₄", "eV": {"r²SCAN+rVV10": 2.75, "HSE06-D3(BJ)": 2.41, "rev-vdW-DF2": 2.02, "RPBE": 0.52, "ωB97M-V": 2.74}, "agreement": "The 4 methods with dispersion agree on the sign, and span 0.73 eV, or 27% of r²SCAN+rVV10's value. RPBE, without dispersion, has the same sign as r²SCAN+rVV10."}, {"quantity": "energy of the whole removal from this site", "definition": "[the starting surface] + HNMe₂ → [the surface without its Zr atom and 4 F] + ZrF₃(NMe₂) + HF", "eV": {"r²SCAN+rVV10": 3.87, "HSE06-D3(BJ)": 3.48, "rev-vdW-DF2": 3.11, "RPBE": 1.72, "ωB97M-V": 3.89}, "agreement": "The 4 methods with dispersion agree on the sign, and span 0.78 eV, or 20% of r²SCAN+rVV10's value. RPBE, without dispersion, has the same sign as r²SCAN+rVV10."}, {"quantity": "energy of the whole removal from the bulk crystal", "definition": "[one Zr atom's share of the bulk crystal] + HNMe₂ → ZrF₃(NMe₂) + HF", "eV": {"r²SCAN+rVV10": 3.72, "HSE06-D3(BJ)": 3.35, "rev-vdW-DF2": 2.97, "RPBE": 1.57, "ωB97M-V": 3.77}, "agreement": "The 4 methods with dispersion agree on the sign, and span 0.80 eV, or 22% of r²SCAN+rVV10's value. RPBE, without dispersion, has the same sign as r²SCAN+rVV10."}, {"quantity": "energy to take up the last ligand from another reagent", "definition": "[the starting surface] + Ga(NMe₂)₃ → [the surface with 1 NMe₂ on its Zr atom and 1 F fewer] + GaF(NMe₂)₂", "eV": {"r²SCAN+rVV10": 0.05, "HSE06-D3(BJ)": 0.05, "rev-vdW-DF2": 0.08, "RPBE": 0.16, "ωB97M-V": 0.12}, "agreement": "The 4 methods with dispersion agree on the sign, and span 0.07 eV. RPBE, without dispersion, has the same sign as r²SCAN+rVV10."}, {"quantity": "energy of the whole removal from this site by that reagent", "definition": "[the starting surface] + Ga(NMe₂)₃ → [the surface without its Zr atom and 4 F] + ZrF₃(NMe₂) + GaF(NMe₂)₂", "eV": {"r²SCAN+rVV10": 3.14, "HSE06-D3(BJ)": 2.8, "rev-vdW-DF2": 2.42, "RPBE": 0.81, "ωB97M-V": 3.19}, "agreement": "The 4 methods with dispersion agree on the sign, and span 0.77 eV, or 25% of r²SCAN+rVV10's value. RPBE, without dispersion, has the same sign as r²SCAN+rVV10."}], "states": {"about": "All of these are r²SCAN+rVV10's, unless a key names another method. An atom's number is its place in the cell, and a bonded neighbour is any atom within about 1.3 times the sum of the covalent radii. A slab's gap and edges are those of the whole thin slab at its k-points, surface states and underside included, so they aren't the material's own. Where a molecule has no bound empty level, its LUMO is a state of its box. The dipole is the whole cell's, and is positive where its positive end is on top. Numbers differ from state to state. Positions are those of the reacting atom, its ligands and their bonded neighbours, or of the atoms around a vacancy, with the vacuum along +z.", "each": [{"state": "the starting surface", "formula": "Zr₂₇F₁₀₈", "bonded_neighbours_Å": {"Zr17": "F112 1.88, F49 1.99, F70 2.06, F61 2.09, F73 2.10, F77 2.11"}, "bonds_that_tie_it_to_the_surface_Å": {"Zr17": [1.99, 2.06, 2.09, 2.1, 2.11]}, "bader_charges_e": {"Zr17": 2.89}, "gap_eV": {"r²SCAN+rVV10": 5.53, "HSE06-D3(BJ)": 7.02}, "band_edges_from_the_vacuum_eV": {"r²SCAN+rVV10": {"highest_filled": -10.1, "lowest_empty": -4.57}, "HSE06-D3(BJ)": {"highest_filled": -11.23, "lowest_empty": -4.21}}, "dipole_e_Å": 0.5, "positions_Å": "Zr17 1.14 2.70 14.74; F49 -0.49 1.56 14.67; F61 -0.09 4.36 14.44; F70 2.49 1.14 14.52; F73 2.74 4.02 14.41; F77 0.91 2.79 12.64; F112 1.22 2.90 16.60"}, {"state": "the surface with 1 NMe₂ on its Zr atom and 1 F fewer", "formula": "Zr₂₇C₂H₆NF₁₀₇", "other_starts_relaxed_by_dft_lie_higher_by_eV": [0.54, 0.67], "bonded_neighbours_Å": {"Zr17": "N135 1.98, F49 2.04, F70 2.09, F111 2.11, F61 2.13, F76 2.16"}, "bonds_that_tie_it_to_the_surface_Å": {"Zr17": [2.04, 2.09, 2.11, 2.13, 2.16]}, "ligands'_bonds_to_metal_atoms_Å": ["NMe₂: N135–Zr17 1.98"], "rise_from_its_starting_place_Å": 0.0, "bader_charges_e": {"Zr17": 2.73, "N135": -1.24, "sum over the ligands": -0.38}, "gap_eV": {"r²SCAN+rVV10": 2.64, "HSE06-D3(BJ)": 3.65}, "band_edges_from_the_vacuum_eV": {"r²SCAN+rVV10": {"highest_filled": -6.56, "lowest_empty": -3.92}, "HSE06-D3(BJ)": {"highest_filled": -7.2, "lowest_empty": -3.56}}, "dipole_e_Å": 1.15, "positions_Å": "Zr17 1.15 2.67 14.73; F49 -0.56 1.57 14.62; F61 -0.11 4.35 14.40; F70 2.56 1.12 14.57; F76 0.88 2.80 12.59; F111 2.76 4.00 14.42; N135 1.05 2.88 16.70; C136 -0.15 3.01 17.51; C137 2.28 3.05 17.46; H138 -1.04 2.86 16.90; H139 -0.21 4.01 17.96; H140 -0.16 2.28 18.32; H141 3.16 2.93 16.81; H142 2.35 2.30 18.26; H143 2.34 4.05 17.91"}, {"state": "HNMe₂", "formula": "C₂H₇N", "bonded_neighbours_Å": {"H1": "N2 1.01"}, "bader_charges_e": {"H1": 0.34, "N2": -1.03}}, {"state": "HF", "formula": "HF", "bonded_neighbours_Å": {"H1": "F2 0.92"}, "bader_charges_e": {"H1": 0.72, "F2": -0.72}}, {"state": "the surface without its Zr atom and 4 F", "formula": "Zr₂₆F₁₀₄", "other_starts_relaxed_by_dft_lie_higher_by_eV": [0.15, 0.15, 0.18, 0.33], "bonded_neighbours_Å": {"F58": "Zr11 1.89", "F73": "Zr9 2.07, Zr12 2.27", "F67": "Zr14 1.88", "F107": "Zr10 1.88", "Zr11": "F58 1.89, F71 2.02, F105 2.02, F70 2.05, F44 2.08, F59 2.09", "Zr10": "F107 1.88, F55 2.07, F75 2.08, F56 2.09, F57 2.11, F52 2.13, F110 2.28", "Zr5": "F113 1.87, F95 1.99, F102 2.05, F40 2.07, F38 2.07, F94 2.14", "Zr12": "8 F at 2.07 to 2.27"}, "gap_eV": {"r²SCAN+rVV10": 5.57, "HSE06-D3(BJ)": 7.06}, "dipole_e_Å": 0.59, "positions_Å": "Zr5 -2.68 0.66 13.76; Zr10 4.08 5.87 13.94; Zr11 -1.80 5.21 13.11; Zr12 3.36 3.15 10.77; F58 -1.34 3.99 14.48; F67 3.82 1.12 14.95; F73 1.38 3.25 11.87; F107 3.25 5.22 15.50"}, {"state": "ZrF₃(NMe₂)", "formula": "ZrC₂H₆NF₃", "bonded_neighbours_Å": {"Zr1": "F4 1.91, F3 1.92, F2 1.92, N5 2.01"}, "bader_charges_e": {"Zr1": 2.63, "F2": -0.71, "F3": -0.71, "F4": -0.71, "N5": -1.27}, "homo_lumo_gap_eV": {"r²SCAN+rVV10": 4.39, "HSE06-D3(BJ)": 5.42}, "positions_Å": "Zr1 7.83 9.22 9.49; F2 7.22 10.72 8.47; F3 6.27 8.32 10.16; F4 9.07 9.70 10.86; N5 8.75 7.96 8.23; C6 10.10 7.44 8.19; C7 7.91 7.48 7.14; H8 10.61 7.73 7.26; H9 10.11 6.35 8.25; H10 10.68 7.83 9.03; H11 8.32 7.77 6.16; H12 6.90 7.90 7.21; H13 7.81 6.39 7.16"}, {"state": "ZrF₄", "formula": "ZrF₄", "bonded_neighbours_Å": {"Zr1": "F5 1.90, F3 1.90, F2 1.90, F4 1.90"}, "bader_charges_e": {"Zr1": 2.75, "F5": -0.69}}, {"state": "Ga(NMe₂)₃", "formula": "GaC₆H₁₈N₃", "bonded_neighbours_Å": {"Ga1": "N11 1.81, N20 1.81, N2 1.81"}, "bader_charges_e": {"Ga1": 1.65, "N20": -1.27}}, {"state": "GaF(NMe₂)₂", "formula": "GaC₄H₁₂N₂F", "bonded_neighbours_Å": {"Ga1": "F2 1.76, N3 1.79, N12 1.79"}, "bader_charges_e": {"Ga1": 1.75, "F2": -0.75, "N12": -1.28}}]}, "run_times": ["r²SCAN+rVV10 relaxation in our DFT code, with the learned potential PET-MAD choosing the steps, 14 runs (130 to 143 atoms): 48 to 214 s each on 16 vCPUs (AMD EPYC, Intel Xeon).", "r²SCAN+rVV10 single point in our DFT code, with a search for lower electronic states, 14 runs (130 to 143 atoms): 89 to 493 s each on 16 vCPUs (AMD EPYC, Intel Xeon).", "search for low forms with the learned potential PET-MAD and D3(BJ), 5 runs (130 to 143 atoms): 2,089 to 2,965 s each on 16 vCPUs (AMD EPYC, Intel Xeon).", "search for low forms with the learned potential PET-MAD and D3(BJ) (135 atoms): 2,997 s on 32 vCPUs (AMD EPYC).", "rev-vdW-DF2 single point in our DFT code, with a search for lower electronic states, 4 runs (130 to 143 atoms): 48 to 165 s each on 16 vCPUs (AMD EPYC).", "RPBE single point in our DFT code, with a search for lower electronic states, 4 runs (130 to 143 atoms): 39 to 120 s each on 16 vCPUs (AMD EPYC).", "HSE06-D3(BJ) single point in our DFT code, with a search for lower electronic states, 3 runs (130 to 135 atoms): 20 to 23 s each on one H200.", "ωB97M-V single point in our DFT code, with a search for lower electronic states, 2 runs (135 to 143 atoms): 58 to 66 s each on one H100.", "HSE06-D3(BJ) single point in our DFT code, with a search for lower electronic states (143 atoms): 29 s on one H100.", "search for a molecule's low forms with the learned potential OrbMol-v2, 6 runs (2 to 28 atoms): 13 to 105 s each on 8 vCPUs (AMD EPYC, Intel Xeon).", "r²SCAN+rVV10 relaxation of a molecule in our DFT code, with the learned potential OrbMol-v2 choosing the steps, 6 runs (2 to 28 atoms): 12 to 77 s each on 16 vCPUs (AMD EPYC, Intel Xeon).", "r²SCAN+rVV10 single point of a molecule in our DFT code, with a search for lower electronic states, 4 runs (2 to 13 atoms): 32 to 188 s each on 8 vCPUs (AMD EPYC, Intel Xeon).", "rev-vdW-DF2 single point of a molecule in our DFT code, with a search for lower electronic states, 4 runs (2 to 13 atoms): 18 to 127 s each on 8 vCPUs (AMD EPYC, Intel Xeon).", "RPBE single point of a molecule in our DFT code, with a search for lower electronic states, 4 runs (2 to 13 atoms): 9 to 62 s each on 8 vCPUs (AMD EPYC, Intel Xeon).", "HSE06-D3(BJ) single point of a molecule in our DFT code, with a search for lower electronic states, 2 runs (2 to 10 atoms): 19 to 29 s each on 8 vCPUs (AMD EPYC).", "ωB97M-V single point of a molecule in our DFT code, with a search for lower electronic states, 2 runs (2 to 10 atoms): 66 to 83 s each on 8 vCPUs (AMD EPYC).", "ωB97M-V single point in our DFT code, with a search for lower electronic states, 2 runs (130 atoms): 57 to 63 s each on one H200.", "HSE06-D3(BJ) single point of a molecule in our DFT code, with a search for lower electronic states (13 atoms): 93 s on 16 vCPUs (Intel Xeon).", "ωB97M-V single point of a molecule in our DFT code, with a search for lower electronic states (13 atoms): 299 s on 16 vCPUs (AMD EPYC 9755).", "HSE06-D3(BJ) single point of a molecule in our DFT code, with a search for lower electronic states, 3 runs (5 to 28 atoms): 12 to 15 s each on one H200.", "ωB97M-V single point of a molecule in our DFT code, with a search for lower electronic states, 3 runs (5 to 28 atoms): 14 to 29 s each on one H200.", "r²SCAN+rVV10 single point of a molecule in our DFT code, with a search for lower electronic states, 2 runs (20 to 28 atoms): 36 to 44 s each on 16 vCPUs (AMD EPYC).", "rev-vdW-DF2 single point of a molecule in our DFT code, with a search for lower electronic states, 2 runs (20 to 28 atoms): 24 s each on 16 vCPUs (AMD EPYC).", "RPBE single point of a molecule in our DFT code, with a search for lower electronic states, 2 runs (20 to 28 atoms): 15 to 16 s each on 16 vCPUs (AMD EPYC).", "r²SCAN+rVV10 single point of the bulk crystal in our DFT code, with a search for lower electronic states (30 atoms): 18 s on 16 vCPUs (AMD EPYC).", "rev-vdW-DF2 single point of the bulk crystal in our DFT code, with a search for lower electronic states (30 atoms): 11 s on 16 vCPUs (AMD EPYC).", "RPBE single point of the bulk crystal in our DFT code, with a search for lower electronic states (30 atoms): 10 s on 16 vCPUs (AMD EPYC).", "HSE06-D3(BJ) single point of the bulk crystal in our DFT code, with a search for lower electronic states (30 atoms): 23 s on one H200.", "ωB97M-V single point of the bulk crystal in our DFT code, with a search for lower electronic states (30 atoms): 36 s on one H200."]}